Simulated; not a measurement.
{"formula": "LaFe4P12", "space_group": "Im-3", "property": "Raman spectrum", "method": {"name": "harmonic modes at Γ, from force constants by perturbation theory in r²SCAN", "program": "The DFT code, with our own scripts for the modes and their symmetries", "known_error": "In our tests on 8 metals, half of 23 measured Raman lines were met within 2.1%, but three were 13 to 15% off."}, "notes": ["Only a few kinds of bond are examined in naming a mode's motion, so it may also stretch others.", "The lines' areas aren't calculated.", "The k-points can move a metal's low modes far: in our tests a denser mesh raised one by half in one metal, and made a large imaginary one real in another."], "caution": "Some of these results are doubtful; see the notes after them.", "structure": {"cell": {"a": 7.804}, "sites": [["La", "2a", 0, 0, 0], ["Fe", "8c", 0.25, 0.25, 0.25], ["P", "24g", 0, 0.1514, 0.3537]], "relaxed_in": "r²SCAN", "starting_structure": "a measured one from the Crystallography Open Database"}, "values": {"lines_allowed_by_symmetry": 8, "strongest_line_cm-1": null, "strongest_line_percent_of_area": null, "strongest_line_efficiency_1e-9_per_cm_per_sr": null, "total_efficiency_1e-9_per_cm_per_sr": null, "lines": [{"frequency_cm-1": 270, "symmetry": "Tg", "kinetic_energy_and_motion": "P 100%"}, {"frequency_cm-1": 302, "symmetry": "Tg", "kinetic_energy_and_motion": "P 100%"}, {"frequency_cm-1": 327, "symmetry": "Tg", "kinetic_energy_and_motion": "P 100%; stretches Fe–P"}, {"frequency_cm-1": 330, "symmetry": "Eg", "kinetic_energy_and_motion": "P 100%; stretches P–P"}, {"frequency_cm-1": 336, "symmetry": "Ag", "kinetic_energy_and_motion": "P 100%; stretches P–P"}, {"frequency_cm-1": 380, "symmetry": "Tg", "kinetic_energy_and_motion": "P 100%; stretches Fe–P"}, {"frequency_cm-1": 417, "symmetry": "Eg", "kinetic_energy_and_motion": "P 100%; stretches P–P"}, {"frequency_cm-1": 425, "symmetry": "Ag", "kinetic_energy_and_motion": "P 100%; stretches P–P"}], "optical_modes_by_where_symmetry_allows_them": {"Raman": "2Ag + 2Eg + 4Tg", "infrared": "8Tu", "neither Raman nor infrared": "2Au + 2Eu"}}, "ground_state": {"method": "r²SCAN", "program": "dft", "energy_above_hull_meV_per_atom": 0, "magnetic_order": "none"}, "notes_on_the_results": {"notes": ["In r²SCAN the crystal has no gap, so any laser would be in resonance.", "A separate calculation of its harmonic spectrum, by frozen waves, found no imaginary mode at its own wavevectors.", "The remaining notes are on the crystal's structure and ground state.", "The ground state's Fermi level lies about 1.0 eV below a gap of about 0.4 eV, with 1 hole between them for every 17 atoms."]}, "run_times": {"this_property": ["r²SCAN DFPT Γ-point phonons with their ground state (17 atoms, 8×8×8 k-mesh): 21 min on 16 vCPUs (AMD EPYC)."]}}